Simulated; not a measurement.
{"formula": "MgZr2Au6", "space_group": "C2/m", "property": "plasma frequency and Fermi velocity", "method": {"name": "r²SCAN", "program": "The DFT code and BoltzTraP2 26.3.1", "known_error": "In our tests on 28 metals, its plasma frequencies missed the measured ones by 13% in the median and were mostly too high, most of all in the magnets Fe and FeSn, at 1.7 and 2.6 times the measured."}, "notes": ["BoltzTraP2 interpolated the bands from 3650 irreducible k-points. The sums over the Fermi surface are at 300 K, without spin–orbit coupling. The plasma frequency is Drude's, unscreened. All electrons are taken to have one mean free path λ, which isn't calculated. Correlations that make electrons heavier are left out."], "structure": {"cell": {"a": 4.99, "b": 15.333, "c": 5.003, "beta": 119.56}, "sites": [["Mg", "2a", 0, 0, 0], ["Zr", "4h", 0, 0.1624, 0.5], ["Au", "4i", 0.331, 0, 0.6717], ["Au", "8j", 0.1672, 0.3334, 0.8318]], "relaxed_in": "r²SCAN", "starting_structure": "a calculated one from the Alexandria database"}, "values": {"plasma_frequency_eV": 3.7, "rms_fermi_velocity_1e5_m_per_s": 5.19, "resistivity_times_mean_free_path_1e-16_ohm_m2": 20.5, "lowest_plasma_frequency_eV": 3.36, "highest_plasma_frequency_eV": 4.31, "resistivity_times_mean_free_path_along_best_axis_1e-16_ohm_m2": 16.2, "resistivity_times_mean_free_path_along_worst_axis_1e-16_ohm_m2": 26.1}, "ground_state": {"method": "r²SCAN", "program": "dft", "energy_above_hull_meV_per_atom": 35, "magnetic_order": "none"}, "notes_on_the_results": {"notes": ["The plasma frequency is 4.31 eV at 8° from a and 3.36 across that direction, with a root mean square of 3.70. On their own k-mesh, these sums have 0.36 states per eV and atom at the Fermi level.", "The resistivity times λ is 16.2 × 10⁻¹⁶ Ω m² at 11° from the normal to the bc plane, 21.5 at 11° from c and 26.1 along b, with a harmonic mean of 20.5."]}, "run_times": {"this_property": ["r²SCAN single point with band energies, 9 runs (9 atoms, 320 k-points): from 12 s (bands at 320 k-points) to 29 s (bands at 1,217 k-points) on 16 vCPUs (AMD EPYC), summing to 3.0 min.", "BoltzTraP2, band interpolation and Boltzmann transport, 3 runs (9 atoms, 4 bands): from 4 s (412 irreducible k-points) to 7 s (1,086 irreducible k-points) on 4 vCPUs (Intel Xeon), summing to 17 s.", "BoltzTraP2, band interpolation and Boltzmann transport (9 atoms, 4 bands, 3,650 irreducible k-points): 72 s on 32 vCPUs (AMD EPYC).", "Together these used 88 vCPU-minutes."]}}